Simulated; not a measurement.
{"conductor": "Mo (bcc)", "boundary": "Σ13 (510)[001] symmetric tilt boundary", "disorientation_deg": 22.6, "guest": "Al", "series": ["The resistance that guests add to the Σ13 (510)[001] symmetric tilt boundary of Mo (bcc)", "The resistance that Al adds to conductors' grain boundaries"], "method": "Landauer transmission at zero bias between two semi-infinite perfect crystals, from plane-wave PAW DFT in our DFT code, in r²SCAN, PBEsol and LAK (the meta-GGA of Lebeda, Aschebrock and Kümmel), all on one structure. The junction's potential comes from a slab of 80 atoms, with about 15 Å or more of each crystal, k-points that span 38 Å or more, a Gaussian smearing of 0.1 eV and no search for lower electronic states. Each crystal's potential comes from a bulk run of its own. The plane waves fade out smoothly around 450 eV in r²SCAN, 300 eV in PBEsol and 570 eV in LAK. The conductance per area, G, is averaged over the electrons' energies at 300 K, with the atoms at rest, and is summed over 1,240 inequivalent k-points in r²SCAN, which the program refined. With G₁ and G₂ the perfect crystals' ballistic conductances, the specific resistance is 1/G − (1/G₁ + 1/G₂)/2, a formula that takes the arriving electrons' directions to be randomised. 1 fΩ m² is 10⁻¹⁵ Ω m². Those sizes and methods are of the cell with 3.95 guests per nm². The clean boundary has the same cutoffs, in its own repeat.", "structure_found_by": "The clean boundary is flat, ordered and at 0 K. 3,068 trials on interatomic potentials, ranked by the learned potential PET-MAD, proposed its forms. r²SCAN relaxed the best in a periodic bicrystal, whose boundaries are about 13 Å apart, and this is the lowest that ended soundly, or the simplest that ties with it. It was then set between two perfect crystals at r²SCAN's lattice, which were held at the offset of that bicrystal's grains, and r²SCAN relaxed the 20 Å between them again, in a slab with about 7 Å or more of each. At 1.32 guests per nm², a learned potential proposed the guest's sites, r²SCAN relaxed 6 of them, and the lowest sound one was taken. Each denser cell starts from that site in a smaller repeat, with no new search, so it needn't be the lowest form at its coverage, and whether it would form wasn't calculated. Every cell was relaxed as a bicrystal with guests at one of its two boundaries, whose grains could part and slide, and then between perfect crystals as the clean one was. The guests are an ordered array, and not a random one. The dilute guest had no moment over 0.1 μB, so no cell has spin.", "tests": "On 15 ordered grain boundaries in 11 conductors, 25 Å of each crystal in the slab changed the resistance by at most 0.5%. Relaxing a region about 10 Å thicker around each of those boundaries changed its resistance by at most 2%. As a second code, SIESTA with TBtrans repeated 200 of our smaller ordered boundaries in PBEsol, on the same structures and by the same formula. Of those, 95 had a guest, and 183 were drawn at random. It gave no result on 2 more. Our DFT code's whole resistance differed from SIESTA's by a median 1.3%, and by at most 20%. In seven null tests, in which the guest was the host's own atom in a shaken supercell, the resistance came within 1.5% of the clean boundary's, and our margin for a real change is twice that. Without the refined run, what the guests add in the main method moved by a median 0.2% of the clean boundary's resistance, and by at most 3%, in 51 cells of 19 cases. A null test at copper's coherent twin was then 3.6% off, so without that run the margin is 7% at a boundary that reflects under a tenth.", "lab_check": "We found no usable measurement of what a known amount of an impurity adds to a boundary's resistance. On elemental metals' clean boundaries this method missed its lab check, as in earlier studies, since real polycrystals resisted up to several times as much.", "the_dilute_site": {"about": "In r²SCAN, PBEsol and RPBE, on r²SCAN's structures, scaled to each method's lattice, at a fixed length and at 0 K. A negative energy favours the boundary over the guest's lowest site in the bulk. In 20 tests, twice the area moved such an energy by about 0.04 eV on average (3 to 6% of the mean size), and by 0.2 eV at most. The lab check above isn't of these energies.", "sort": "in place of Mo", "distance_from_the_boundary's_plane_A": 1.35, "segregation_energy_eV": {"r²SCAN": -0.31, "PBEsol": -0.25, "RPBE": -0.27}}, "by_coverage": [{"guests_per_nm2": 1.32, "guests'_spacing_along_their_rows_and_between_those_A": [9.3, 8.1], "doubts": ["Some of these results are doubtful; see the notes after them."], "results": {"r²SCAN": {"specific_resistance_fOhm_m2": 0.686, "conductance_per_fOhm_m2": 0.6679, "perfect_crystal's_ballistic_conductance_per_fOhm_m2": 1.23, "percent_of_channels_reflected": 45.8, "program's_estimate_of_the_k_sum's_error_in_the_conductance_percent": 0.8}, "PBEsol": {"specific_resistance_fOhm_m2": 0.658, "conductance_per_fOhm_m2": 0.6922, "perfect_crystal's_ballistic_conductance_per_fOhm_m2": 1.27, "percent_of_channels_reflected": 45.5, "program's_estimate_of_the_k_sum's_error_in_the_conductance_percent": 0.8}, "LAK": {"specific_resistance_fOhm_m2": 0.721, "conductance_per_fOhm_m2": 0.6408, "perfect_crystal's_ballistic_conductance_per_fOhm_m2": 1.19, "percent_of_channels_reflected": 46.2, "program's_estimate_of_the_k_sum's_error_in_the_conductance_percent": 0.8}}, "clean_boundary's_specific_resistance_fOhm_m2": {"r²SCAN": 0.588, "PBEsol": 0.56, "LAK": 0.625}, "added_resistance_fOhm_m2": {"r²SCAN": 0.098, "PBEsol": 0.098, "LAK": 0.097}, "added_as_percent_of_the_clean": {"r²SCAN": 17, "PBEsol": 17, "LAK": 15}, "agreement": "All 3 methods with a value have it raise the resistance, by 15% to 17%.", "in_r²SCAN": {"guest's_neighbours_within_1.25_times_its_shortest_bonds_A": {"Mo": [2.56, 2.63, 2.63, 2.65, 2.65, 2.71, 2.71, 2.82, 3.11, 3.12, 3.12]}, "widening_over_the_clean_boundary_A": -0.03, "grains'_slide_from_the_start_A": 0.03, "largest_change_in_a_distance_under_3.5_A_from_the_start_A": 0.01, "guest's_Bader_charge_e": 1.22}, "notes_on_the_results": {"doubts": ["In r²SCAN and PBEsol and LAK this cell or the clean one lacks the second, refined self-consistent run, so their difference is less sure."]}}, {"guests_per_nm2": 3.95, "guests'_spacing_along_their_rows_and_between_those_A": [3.2, 8.0], "doubts": ["Some of these results are doubtful; see the notes after them."], "results": {"r²SCAN": {"specific_resistance_fOhm_m2": 0.982, "conductance_per_fOhm_m2": 0.5583, "perfect_crystal's_ballistic_conductance_per_fOhm_m2": 1.24, "percent_of_channels_reflected": 54.8, "program's_estimate_of_the_k_sum's_error_in_the_conductance_percent": 0.8}, "PBEsol": {"specific_resistance_fOhm_m2": 0.936, "conductance_per_fOhm_m2": 0.5804, "perfect_crystal's_ballistic_conductance_per_fOhm_m2": 1.27, "percent_of_channels_reflected": 54.3, "program's_estimate_of_the_k_sum's_error_in_the_conductance_percent": 0.8}, "LAK": {"specific_resistance_fOhm_m2": 1.04, "conductance_per_fOhm_m2": 0.5321, "perfect_crystal's_ballistic_conductance_per_fOhm_m2": 1.2, "percent_of_channels_reflected": 55.5, "program's_estimate_of_the_k_sum's_error_in_the_conductance_percent": 0.8}}, "clean_boundary's_specific_resistance_fOhm_m2": {"r²SCAN": 0.588, "PBEsol": 0.56, "LAK": 0.625}, "added_resistance_fOhm_m2": {"r²SCAN": 0.393, "PBEsol": 0.377, "LAK": 0.418}, "added_as_percent_of_the_clean": {"r²SCAN": 67, "PBEsol": 67, "LAK": 67}, "agreement": "All 3 methods with a value have it raise the resistance, by 67%.", "in_r²SCAN": {"guest's_neighbours_within_1.25_times_its_shortest_bonds_A": {"Mo": [2.59, 2.59, 2.59, 2.6, 2.6, 2.61, 2.61, 2.71, 3.03], "Al": [3.15, 3.15]}, "widening_over_the_clean_boundary_A": -0.13, "grains'_slide_from_the_start_A": 0.37, "largest_change_in_a_distance_under_3.5_A_from_the_start_A": 0.35, "guest's_Bader_charge_e": "left out, as the program doubted its basins"}, "notes_on_the_results": {"doubts": ["From its start at the searched site the grains slid by 0.4 Å, and neighbours' distances changed by up to 0.3 Å. So the boundary has changed its form, and the added resistance includes that.", "In r²SCAN and PBEsol and LAK this cell or the clean one lacks the second, refined self-consistent run, so their difference is less sure."]}}], "the_boundary": {"about": "In r²SCAN, for the clean boundary in the periodic bicrystal. A bond joins atoms within 3.8 Å. An atom is disturbed if its neighbours lie, as a root mean square, over a tenth of the shortest bond from their places in either grain.", "lattice_constants_A": [3.151, 3.151, 3.151], "energy_J_m2": 1.951, "excess_volume_A3_per_A2": 0.21, "repeat's_area_A2": 25.3, "the_boundary's_plane_is": "a mirror", "disturbed_atoms_per_nm2": 23.7, "net_bonds_missing_per_nm2": 11.9, "shortest_distances_A": {"bicrystal": {"Mo–Mo": 2.54}, "bulk": {"Mo–Mo": 2.73}}}, "structure_at_3.95_guests_per_nm2": {"guest's_place_among_the_atoms_between_counted_from_0": 14, "repeat_in_the_plane_A": [[3.1508, 0.0, 0.0], [-1.5754, 8.0329, 0.0]], "lower_crystal": {"fills_the_heights_below_A": 3.201, "vectors_A": [[3.1508, 0.0, 0.0], [1.5754, 8.0329, 0.0], [0.0, -3.0896, 0.6179]], "atoms_A": [["Mo", 1.58, 0.007, 6.6]]}, "atoms_between_A": [["Mo", 0.005, 7.425, 3.51], ["Mo", 0.005, 4.331, 4.119], ["Mo", 0.004, 1.246, 4.76], ["Mo", 1.58, 6.185, 5.36], ["Mo", 1.58, 3.094, 5.99], ["Mo", 1.58, 0.021, 6.616], ["Mo", 0.004, 4.936, 7.174], ["Mo", 0.004, 1.852, 7.887], ["Mo", 1.58, 6.83, 8.419], ["Mo", 1.58, 3.678, 9.067], ["Mo", 1.58, 0.647, 9.794], ["Mo", 0.004, 5.62, 10.12], ["Mo", 0.004, 2.327, 11.087], ["Mo", 1.58, 7.337, 11.571], ["Al", 1.58, 4.313, 11.703], ["Mo", 0.004, 5.828, 13.112], ["Mo", 1.579, 0.91, 13.216], ["Mo", 1.579, 3.878, 14.26], ["Mo", 1.579, 7.114, 14.735], ["Mo", 0.004, 2.073, 15.282], ["Mo", 0.004, 5.177, 16.037], ["Mo", 1.579, 0.262, 16.559], ["Mo", 1.579, 3.33, 17.242], ["Mo", 1.579, 6.445, 17.818], ["Mo", 0.004, 1.494, 18.422], ["Mo", 0.004, 4.581, 19.075], ["Mo", 0.004, 7.673, 19.675], ["Mo", 1.579, 2.723, 20.307], ["Mo", 1.579, 5.814, 20.918], ["Mo", 0.004, 0.869, 21.53], ["Mo", 0.004, 3.958, 22.158], ["Mo", 0.004, 7.049, 22.77]], "upper_crystal": {"fills_the_heights_above_A": 23.082, "vectors_A": [[-3.1508, 0.0, 0.0], [-1.5754, -8.0329, 0.0], [0.0, 3.0896, 0.6179]], "atoms_A": [["Mo", 1.579, -0.363, 19.683]]}}, "run_times": ["r²SCAN relaxation between two leads, in our DFT code (54 atoms): 13 s on one H200.", "r²SCAN relaxation of a bicrystal and its third vector, in our DFT code, 2 runs (126 atoms): 109 to 202 s each on 32 vCPUs (AMD EPYC, Intel Xeon).", "r²SCAN relaxation between two leads, in our DFT code, 2 runs (54 to 162 atoms): 219 to 820 s each on 32 vCPUs (AMD EPYC 9755, Intel Xeon).", "r²SCAN transmission in our DFT code, 3 runs (80 to 240 atoms): 797 to 4,986 s each on 32 vCPUs (AMD EPYC, Intel Xeon).", "PBEsol transmission in our DFT code, 2 runs (80 to 240 atoms): 1,236 to 10,619 s each on 32 vCPUs (Intel Xeon).", "LAK transmission in our DFT code, in which at least one calculation stopped for want of memory (240 atoms): 1,142 s on 32 vCPUs (Intel Xeon).", "LAK transmission in our DFT code (240 atoms): 442 s on one H100.", "PBEsol transmission in our DFT code (80 atoms): 41 s on one H100.", "LAK transmission in our DFT code, 2 runs (80 atoms): 962 to 1,710 s each on 32 vCPUs (AMD EPYC 9755, Intel Xeon).", "r²SCAN relaxation of a bicrystal and its third vector, in our DFT code, 2 runs (42 atoms): 22 to 173 s each on 16 vCPUs (Intel Xeon)."]}